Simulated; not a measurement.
{"formula": "Cu4O3", "space_group": "I4_1/amd", "property": "lattice thermal conductivity", "of": {"temperature_K": 300}, "method": {"name": "the phonons' Boltzmann equation with three-phonon, four-phonon and isotope scattering but none by spins, and wave-like tunnelling between branches, on forces from r²SCAN", "program": "The DFT code, phono3py 4.13 and FourPhonon 1.3, with our own scripts for the force constants", "known_error": "In our test of r²SCAN near 300 K on 44 crystals that are bonded in three dimensions, it lay typically 13% above single crystals' measured values and 50% above polycrystals', and one in ten was off by a factor of 2. None of those was a metal or a magnet, or held hydrogen."}, "notes": ["The conductivity is a mean over directions, for the perfect lattice as it is at 0 K, whether or not that survives to this temperature.", "The force constants were fitted to the forces in 38 randomly displaced supercells, with Born charges found by perturbation theory with PBEsol+U, on the crystal as relaxed in that.", "The strongest bonds set the cubic forces' share, which says little of a loosely held atom.", "The carriers' medians are weighted by the heat that each mode carries, and that of the free path needn't be the product of the other two. These medians follow whichever modes still carry the heat, so more scattering can raise them.", "Branches are counted from the lowest at each wavevector.", "The phonons' mesh has 490 wavevectors, and a listed mode's share of the heat is that of all its equivalent wavevectors together. The modes nearest Γ also stand for the longer waves that the mesh misses, so their shares, and those of the lowest frequencies, depend on the mesh.", "Tunnelling between branches is in the conductivity, and is left out of the shares of the heat and of the medians. Tunnelling isn't calculated again for any figure in grains, with one isotope or without four-phonon scattering.", "The grains' walls are taken to scatter every phonon.", "The heat capacity and the diffusivity too are the vibrations' alone.", "Wavevectors q are in the reciprocal axes of the conventional cell.", "The remaining notes are on the crystal's structure and ground state.", "r²SCAN binds monovalent Cu in oxides too weakly against divalent Cu and the metal, by about 0.1 eV for each Cu atom in our test against measurement. So it makes Cu₂O unstable against CuO and Cu, though the real one is stable.", "r²SCAN can choose the wrong magnetic order, or give one to a crystal that really has none."], "caution": "The crystal's structure or ground state is in some doubt; see the notes after the results.", "structure": {"origin_choice": 2, "cell": {"a": 5.799, "c": 9.845}, "sites": [["Cu", "8c", 0, 0, 0], ["Cu", "8d", 0, 0, 0.5], ["O", "4a", 0, 0.75, 0.125], ["O", "8e", 0, 0.25, 0.1366]], "relaxed_in": "r²SCAN", "starting_structure": "a measured one from the Crystallography Open Database"}, "values": {"conductivity_W_per_m_K": 15, "conductivity_by_axis_W_per_m_K": {"a": 16, "b": 16, "c": 13}, "isotopically_pure_conductivity_W_per_m_K": 16, "conductivity_in_100_nm_grains_W_per_m_K": 9.6, "lattice_thermal_diffusivity_mm2_per_s": 5.4, "isochoric_heat_capacity_MJ_per_m3_K": 2.81, "heat_carriers": {"median_free_path_nm": 51, "median_speed_km_per_s": 2.1, "median_lifetime_ps": 20, "percent_of_heat_capacity_that_carries_half_the_heat": 2.6}, "frequency_below_which_heat_is_carried_cm-1": {"50%": 65, "90%": 191}, "percent_of_heat_by_frequency_cm-1": {"0 to 50": 38, "50 to 100": 39, "100 to 150": 8, "150 to 200": 6, "200 to 250": 4, "250 to 300": 2, "over 300": 3}, "percent_of_heat_by_branch": {"1": 23, "2": 23, "3": 18, "4": 4, "5": 4, "6": 4, "7 to 42": 24}, "modes_that_carry_the_most_heat": [{"branch": 3, "at": "q = (1/7, 0, 1/5)", "equivalent_wavevectors": 8, "frequency_cm-1": 57, "speed_km_per_s": 4.6, "lifetime_ps": 30, "percent_of_heat": 2.8}, {"branch": 1, "at": "q = (1/7, 0, 0)", "equivalent_wavevectors": 4, "frequency_cm-1": 10, "speed_km_per_s": 1.2, "lifetime_ps": 710, "percent_of_heat": 2.7}, {"branch": 3, "at": "q = (1/7, 0, 0)", "equivalent_wavevectors": 4, "frequency_cm-1": 45, "speed_km_per_s": 5.0, "lifetime_ps": 37, "percent_of_heat": 2.6}, {"branch": 1, "at": "q = (1/7, 0, 1/5)", "equivalent_wavevectors": 8, "frequency_cm-1": 15, "speed_km_per_s": 1.5, "lifetime_ps": 270, "percent_of_heat": 2.6}, {"branch": 2, "at": "q = (1/7, 0, 0)", "equivalent_wavevectors": 4, "frequency_cm-1": 13, "speed_km_per_s": 1.8, "lifetime_ps": 270, "percent_of_heat": 2.2}, {"branch": 3, "at": "q = (0, 0, 1/5)", "equivalent_wavevectors": 2, "frequency_cm-1": 45, "speed_km_per_s": 6.3, "lifetime_ps": 49, "percent_of_heat": 2.0}, {"branch": 2, "at": "q = (1/7, 0, 1/5)", "equivalent_wavevectors": 8, "frequency_cm-1": 30, "speed_km_per_s": 2.7, "lifetime_ps": 56, "percent_of_heat": 1.7}, {"branch": 2, "at": "q = (2/7, 1/7, 1/5)", "equivalent_wavevectors": 16, "frequency_cm-1": 49, "speed_km_per_s": 2.9, "lifetime_ps": 30, "percent_of_heat": 1.6}], "heat_capacity_weighted_anharmonic_linewidth_percent_of_frequency": 1.1, "cubic_forces_at_classical_thermal_displacements_percent_of_harmonic": 20, "four_phonon_percent_of_heat_carrying_phonons_scattering": 14, "tunnelling_percent_of_conductivity": 2}, "ground_state": {"method": "r²SCAN", "program": "dft", "energy_above_hull_meV_per_atom": 13, "magnetic_order": "antiferromagnetic"}, "notes_on_the_results": {"notes": ["The forces are those of the antiferromagnetic state that was calculated, at 0 K. Its spins then have less symmetry than the crystal, so the fit averages the force constants over their domains, and misses the harmonic forces by 3.6%. Heat that the spins carry is left out, and so is their scattering of phonons. That scattering would lower the lattice's part, above all where the spins are disordered. In our test at 300 K, MnF₂, MnO and MnTe, and NiO and Fe₂O₃ with a U, came out at 0.7 to 1.4 times their measured conductivities, but Cr₂O₃ at 3.4 times.", "The conductivity would be 18% higher without four-phonon scattering, and unchanged in the relaxation-time approximation.", "Our own correction for the longest sound waves, which phono3py's mesh samples poorly, gives 9% of the conductivity.", "A separate calculation of its harmonic spectrum, by frozen waves, found no imaginary mode at its own wavevectors.", "The remaining notes are on the crystal's structure and ground state.", "In its magnetic order, a distortion strains the crystal by up to 0.4% and shifts atoms by up to 0.02 Å, which is averaged out in the structure that is given.", "Without a U, the gap in r²SCAN of a compound with moments on an open d shell can be several times too narrow."]}, "run_times": {"this_property": ["Drawing of randomly displaced supercells: 2 s on 4 vCPUs (AMD EPYC).", "r²SCAN single point, 42 runs (spin-polarised): from 2.5 min (112 atoms, 4 k-points) to 78 min (140 atoms, 12 k-points) on 16 vCPUs (AMD EPYC), summing to 8.4 h.", "PBEsol+U single point, 2 runs (28 atoms, 32 k-points, spin-polarised): 72 to 84 s each on 4 vCPUs (Intel Xeon).", "PBEsol+U single point (28 atoms, 128 k-points, spin-polarised): 78 s on 16 vCPUs (Intel Xeon).", "PBEsol+U search for the lowest filling of the orbitals (28 atoms, 8 k-points, spin-polarised, light settings): 38 s on 4 vCPUs (AMD EPYC).", "PBEsol+U relaxation (28 atoms, 32 k-points, spin-polarised, 9 steps): 1.9 min on 16 vCPUs (AMD EPYC).", "PBEsol+U single point with band energies, 3 runs (28 atoms, 128 k-points, spin-polarised): from 30 s (bands at 7 k-points) to 2.3 min (bands at 58 k-points) on 16 vCPUs, summing to 3.5 min.", "PBEsol+U DFPT permittivity and Born charges with their ground state (28 atoms, 60 k-points, 160-point k-mesh for the field's response in a reduced basis, spin-polarised): 8.4 min on 32 vCPUs (AMD EPYC).", "phono3py and FourPhonon, phonon Boltzmann transport with three-phonon scattering and randomly sampled four-phonon processes, after a fit of force constants to given forces (14 atoms, 490 three-phonon q-points): 2.6 min on 16 vCPUs (AMD EPYC).", "Together these used 142 vCPU-hours."]}}